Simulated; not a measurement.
{"case": "C in place of As at the interface of Al₀.₅Ga₀.₅As on GaAs(001)", "method": "The results below are calculated by density functional theory, and not measured. Each follows the name of its functional. The learned potential PET-MAD relaxed 71 starting structures. From its lowest and displacements of the best, r²SCAN in our DFT code (PAW, 500 eV, Gaussian smearing of 0.1 eV) relaxed 17 to 0.02 eV/Å on a shifted 3×3 k-mesh, and gave the listed sites' values on 7×7. The cell keeps the clean superlattice's size. HSE06, also in our DFT code, ran on the whole cell at r²SCAN's structures. Its value is its difference from r²SCAN on 2×2, added to r²SCAN's. Taking that on 2×2 with another shift instead moves the energies and shifts that are given by up to 0.01 eV. Band edges are the bulk crystal's in the same functional, placed in the cell by the potential at its atoms. For the lower density, only each region's lowest site, and any undistorted rival of a distorted one, were relaxed again by r²SCAN in a wider cell, with spin where they had it and values on 4×4. The meshes leave a change of under about 0.03 eV between the densities unresolved. A site has spin only where a moment is given. Nothing has spin–orbit coupling.", "check_against_measurements": "Eight partition energies, of B, P and As between Si or Ge and SiGe and of Be and Zn at junctions on GaAs and InP, were compared with values worked out from measured concentrations, after scaling to the measured alloy where that differed. r²SCAN had the preferred side right in all eight and missed them by 0.05 eV (root mean square), and HSE06 by 0.07 eV, against 0.12 eV for guessing no preference. Arsenic was tested only against Ge, and the values on Si are means over two ordered alloys, of which that with 25% Ge gave P no preference. No measurement tested the segregation energies to the interface itself, the shifts, the offsets, any interstitial, any other dopant or host, or any other sort of junction.", "numerical_checks": "In 13 cases at such junctions, r²SCAN single points in VASP came within 0.02 eV of our DFT code's for one segregation energy each and any shift, and a finer k-mesh moved those by up to 0.02 eV. A longer search found no lower site for that energy. In eight more, with Li, Na, Cu, Br, Tl, Pb, Sc and Cd, r²SCAN in VASP came within 0.03 eV.", "limits": "This is one ordered interface at 0 K, with one dopant atom in each cell. It has no steps, dislocations, vacancies, clusters or second phases, which can dominate a real sample, and nothing tests whether so much of the dopant would dissolve.", "interface": "Calculated figures here are r²SCAN's, unless another method is named. The cell is a coherent (001) superlattice of 28 Å of GaAs and 28 Å of Al₀.₅Ga₀.₅As, in the zinc-blende structure, at r²SCAN's lattice constant of GaAs (a = 5.667 Å). The Al₀.₅Ga₀.₅As is compressed by 0.1% in the plane. The Al₀.₅Ga₀.₅As is an ordered stand-in for the random alloy, in which every As has two Al and two Ga neighbours. Its cations have the CuAu order, along an axis in the interface's plane. The two crystals share a plane of As at each interface, which is counted with the crystal below it. The atoms and the period were relaxed in r²SCAN from the ideal lattice's sites. No intermixed or stepped interface was tried, and there are no dislocations.", "definitions": "The segregation energy is that of the cell with C on the lowest site found at the interface, less that with it on the lowest found in one side's interior, both in place of As. It is negative where the dopant prefers the interface, which reaches from about 3.5 Å under the boundary to 3.6 Å over it. The boundary is the height at which GaAs, below, meets Al₀.₅Ga₀.₅As. The energies in sites count from that lowest site at the interface. Every cell is neutral and has one dopant, so in an interior too the dopants form a sheet. Its carriers can pass to the other side, 1 to 2 nm away, so that reference isn't a bulk crystal's at a set Fermi level. The shift is the rise that the dopant gives to the bands of Al₀.₅Ga₀.₅As against those of GaAs, from the electrostatic potential at each side's deep atoms, followed along its slope to the boundary. Only one of the cell's two interfaces is doped. An offset is the edge of Al₀.₅Ga₀.₅As less that of GaAs. It wasn't tried in place of Ga or Al or as an interstitial, where it may lie lower.", "dopant_density_in_1e14_per_cm2": 1.56, "segregation_energy_eV": {"from the interior of GaAs": {"r2SCAN": -0.22, "HSE06": -0.21}, "from the interior of Al₀.₅Ga₀.₅As": {"r2SCAN": -0.07, "HSE06": -0.07}}, "band_offset_shift_eV": {"r2SCAN": null, "HSE06": null}, "lowest_site_at_the_interface": {"relaxed_in": "r2SCAN", "place": "the second atomic layer of Al₀.₅Ga₀.₅As", "sort": "in place of As", "height_over_the_boundary_A": 2.8, "neighbours": "2 Al at 2.02 to 2.03 Å and 2 Ga at 2.05 to 2.06 Å", "replaces_atom": 85}, "partition_energy_eV": {"inside Al₀.₅Ga₀.₅As less inside GaAs": {"r2SCAN": -0.15, "HSE06": -0.15}}, "band_offsets_eV": {"r2SCAN": {"clean": {"valence": -0.25, "conduction": 0.26}}, "HSE06": {"clean": {"valence": -0.25, "conduction": 0.24}}}, "at_a_lower_density_in_r2SCAN": {"dopant_density_in_1e14_per_cm2": 0.78, "segregation_energy_eV": {"from the interior of GaAs": -0.24, "from the interior of Al₀.₅Ga₀.₅As": -0.07}, "band_offset_shift_eV": null, "neighbours_at_the_interface": "2 Al at 2.01 to 2.02 Å and 2 Ga at 2.04 to 2.05 Å"}, "sites": [{"relaxed_in": "r2SCAN", "place": "the interior of GaAs", "sort": "in place of As", "height_over_the_boundary_A": -14.2, "neighbours": "4 Ga at 2.05 Å", "replaces_atom": 37, "counts_as_the_interface": false, "energy_eV": {"r2SCAN": 0.22, "HSE06": 0.21}}, {"relaxed_in": "r2SCAN", "place": "the seventh atomic layer of GaAs", "sort": "in place of As", "height_over_the_boundary_A": -8.5, "neighbours": "4 Ga at 2.05 Å", "replaces_atom": 53, "counts_as_the_interface": false, "energy_eV": {"r2SCAN": 0.23}}, {"relaxed_in": "r2SCAN", "place": "the third atomic layer of GaAs", "sort": "in place of As", "height_over_the_boundary_A": -2.8, "neighbours": "4 Ga at 2.05 Å", "replaces_atom": 69, "counts_as_the_interface": true, "energy_eV": {"r2SCAN": 0.27}, "band_offset_shift_eV": {"r2SCAN": null}}, {"relaxed_in": "r2SCAN", "place": "the first atomic layer of GaAs", "sort": "in place of As", "height_over_the_boundary_A": 0.0, "neighbours": "1 Al at 2.03 Å and 3 Ga at 2.05 Å", "replaces_atom": 77, "counts_as_the_interface": true, "energy_eV": {"r2SCAN": 0.13, "HSE06": 0.13}, "band_offset_shift_eV": {"r2SCAN": null, "HSE06": null}}, {"relaxed_in": "r2SCAN", "place": "the second atomic layer of Al₀.₅Ga₀.₅As", "sort": "in place of As", "height_over_the_boundary_A": 2.8, "neighbours": "2 Al at 2.02 to 2.03 Å and 2 Ga at 2.05 to 2.06 Å", "replaces_atom": 85, "counts_as_the_interface": true, "energy_eV": {"r2SCAN": 0.0, "HSE06": 0.0}, "band_offset_shift_eV": {"r2SCAN": null, "HSE06": null}}, {"relaxed_in": "r2SCAN", "place": "the interior of Al₀.₅Ga₀.₅As", "sort": "in place of As", "height_over_the_boundary_A": 14.2, "neighbours": "2 Al at 2.03 Å and 2 Ga at 2.05 to 2.06 Å", "replaces_atom": 117, "counts_as_the_interface": false, "energy_eV": {"r2SCAN": 0.07, "HSE06": 0.07}}], "change_in_an_electrons_potential_energy": {"about": "In r²SCAN, with the dopant on that lowest site: the median over the other atoms in slices of 4 Å, against the deep atoms of GaAs.", "height_over_the_boundary_A": [-26, -22, -18, -14, -10, -6, -1, 2, 6, 10, 14, 18, 22, 26, 28], "eV": [0.02, 0.0, -0.01, -0.01, 0.02, 0.07, 0.26, 0.5, 0.42, 0.26, 0.18, 0.13, 0.09, 0.06, 0.04]}, "why_null": ["For r²SCAN's shift, HSE06's shift, the lower density's shift and a shift in sites: the doped cell has a partly filled band or bent bands, so that the shift depends on where it's read."], "structures": {"about": "Cartesian positions in Å, both relaxed in r²SCAN. The doped one has the lowest site at the interface, and began from PET-MAD's relaxed structure. Atoms count from 1.", "cell": [[8.0147, 0.0, 0.0], [0.0, 8.0147, 0.0], [0.0, 0.0, 56.7324]], "boundary_z": 27.62, "clean": ["Ga 0.001 0.000 0.704", "Ga 4.008 4.008 0.704", "Ga 4.007 0.001 0.701", "Ga 0.001 4.008 0.701", "As 2.005 0.001 2.119", "As 6.013 4.009 2.119", "As 6.011 -0.002 2.119", "As 2.004 4.005 2.119", "Ga 2.004 2.003 3.536", "Ga 6.013 6.011 3.536", "Ga 2.005 6.011 3.534", "Ga 6.011 2.003 3.533", "As 4.008 2.004 4.951", "As 0.002 6.010 4.951", "As 4.009 6.010 4.951", "As 0.000 2.002 4.951", "Ga 0.001 -0.001 6.368", "Ga 4.008 4.007 6.368", "Ga 4.008 0.000 6.367", "Ga 0.001 4.006 6.367", "As 2.005 0.000 7.784", "As 6.012 4.008 7.785", "As 6.012 0.000 7.784", "As 2.005 4.006 7.784", "Ga 2.004 2.003 9.201", "Ga 6.012 6.011 9.202", "Ga 2.005 6.011 9.200", "Ga 6.010 2.004 9.200", "As 4.008 2.005 10.618", "As 0.001 6.011 10.617", "As 4.008 6.012 10.618", "As -0.001 2.004 10.617", "Ga -0.001 0.000 12.034", "Ga 4.007 4.008 12.035", "Ga 4.006 0.001 12.034", "Ga 0.000 4.008 12.034", "As 2.003 0.002 13.451", "As 6.010 4.010 13.451", "As 6.010 0.003 13.450", "As 2.003 4.009 13.451", "Ga 2.001 2.006 14.867", "Ga 6.009 6.014 14.867", "Ga 2.002 6.013 14.868", "Ga 6.008 2.006 14.867", "As 4.005 2.007 16.284", "As -0.002 6.013 16.284", "As 4.006 6.014 16.284", "As -0.003 2.006 16.284", "Ga -0.002 0.002 17.700", "Ga 4.005 4.010 17.701", "Ga 4.004 0.003 17.701", "Ga -0.003 4.010 17.700", "As 2.000 0.003 19.118", "As 6.008 4.011 19.118", "As 6.008 0.004 19.117", "As 2.000 4.010 19.117", "Ga 2.001 2.007 20.535", "Ga 6.008 6.015 20.534", "Ga 2.001 6.014 20.534", "Ga 6.008 2.007 20.534", "As 4.004 2.006 21.951", "As -0.003 6.013 21.950", "As 4.004 6.014 21.951", "As -0.003 2.007 21.951", "Ga -0.002 0.002 23.366", "Ga 4.005 4.010 23.366", "Ga 4.005 0.002 23.368", "Ga -0.003 4.010 23.368", "As 2.000 0.000 24.783", "As 6.007 4.008 24.783", "As 6.011 0.001 24.783", "As 2.003 4.008 24.783", "Ga 2.004 2.004 26.198", "Ga 6.011 6.012 26.198", "Ga 2.004 6.011 26.201", "Ga 6.012 2.004 26.201", "As 4.006 2.003 27.619", "As -0.002 6.011 27.619", "As 4.009 6.009 27.619", "As 0.003 2.003 27.619", "Al 0.002 -0.001 29.036", "Al 4.009 4.006 29.037", "Ga 4.009 -0.001 29.037", "Ga 0.001 4.007 29.036", "As 2.002 -0.002 30.456", "As 6.010 4.006 30.456", "As 6.015 -0.003 30.457", "As 2.007 4.004 30.457", "Al 2.006 2.000 31.876", "Al 6.012 6.009 31.876", "Ga 2.005 6.008 31.878", "Ga 6.013 2.002 31.878", "As 4.007 2.003 33.297", "As -0.002 6.010 33.297", "As 4.012 6.006 33.297", "As 0.006 1.998 33.297", "Al 0.002 -0.003 34.717", "Al 4.009 4.004 34.717", "Ga 4.010 -0.003 34.718", "Ga 0.001 4.005 34.717", "As 2.003 -0.001 36.137", "As 6.010 4.007 36.137", "As 6.016 -0.005 36.137", "As 2.008 4.002 36.137", "Al 2.005 2.001 37.557", "Al 6.012 6.008 37.557", "Ga 2.005 6.008 37.557", "Ga 6.012 2.001 37.558", "As 4.006 2.004 38.977", "As -0.002 6.011 38.977", "As 4.011 6.006 38.978", "As 0.004 1.999 38.977", "Al 0.000 -0.002 40.397", "Al 4.007 4.005 40.398", "Ga 4.007 -0.002 40.398", "Ga 0.000 4.005 40.397", "As 2.001 0.001 41.818", "As 6.008 4.009 41.818", "As 6.013 -0.004 41.818", "As 2.006 4.003 41.817", "Al 2.002 2.002 43.238", "Al 6.010 6.010 43.238", "Ga 2.002 6.010 43.238", "Ga 6.010 2.003 43.238", "As 4.003 2.006 44.658", "As -0.004 6.013 44.658", "As 4.008 6.008 44.658", "As 0.001 2.001 44.658", "Al -0.003 0.000 46.078", "Al 4.004 4.007 46.078", "Ga 4.004 0.000 46.078", "Ga -0.003 4.007 46.078", "As 1.998 0.004 47.498", "As 6.005 4.011 47.498", "As 6.011 -0.001 47.498", "As 2.003 4.006 47.498", "Al 2.001 2.005 48.918", "Al 6.008 6.012 48.918", "Ga 2.001 6.012 48.918", "Ga 6.008 2.005 48.918", "As 4.002 2.008 50.338", "As -0.005 6.015 50.338", "As 4.007 6.010 50.338", "As 0.000 2.002 50.338", "Al -0.002 0.001 51.759", "Al 4.005 4.009 51.759", "Ga 4.006 0.002 51.757", "Ga -0.002 4.008 51.757", "As 2.001 0.003 53.178", "As 6.008 4.012 53.178", "As 6.010 0.000 53.179", "As 2.003 4.006 53.179", "Al 2.003 2.005 54.598", "Al 6.010 6.013 54.598", "Ga 2.003 6.012 54.599", "Ga 6.010 2.006 54.599", "As 4.005 2.007 56.016", "As -0.002 6.013 56.016", "As 4.008 6.010 56.016", "As 0.000 2.003 56.016"], "doped": ["Ga -0.005 0.022 0.711", "Ga 4.003 4.030 0.711", "Ga 4.003 0.022 0.709", "Ga -0.005 4.030 0.709", "As 2.000 0.024 2.136", "As 6.007 4.031 2.136", "As 6.006 0.021 2.136", "As 1.999 4.028 2.136", "Ga 1.999 2.026 3.560", "Ga 6.006 6.033 3.560", "Ga 1.999 6.033 3.558", "Ga 6.006 2.026 3.558", "As 4.003 2.026 4.985", "As -0.004 6.033 4.985", "As 4.002 6.033 4.985", "As -0.005 2.026 4.985", "Ga -0.005 0.022 6.409", "Ga 4.003 4.030 6.409", "Ga 4.003 0.022 6.409", "Ga -0.005 4.030 6.408", "As 1.999 0.022 7.835", "As 6.006 4.030 7.834", "As 6.006 0.022 7.834", "As 1.999 4.029 7.834", "Ga 1.999 2.026 9.259", "Ga 6.006 6.033 9.258", "Ga 1.999 6.033 9.259", "Ga 6.006 2.026 9.258", "As 4.003 2.026 10.684", "As -0.005 6.033 10.684", "As 4.003 6.033 10.684", "As -0.005 2.026 10.684", "Ga -0.005 0.022 12.107", "Ga 4.003 4.030 12.109", "Ga 4.003 0.022 12.108", "Ga -0.006 4.030 12.109", "As 1.999 0.022 13.531", "As 6.006 4.029 13.536", "As 6.006 0.022 13.533", "As 1.999 4.029 13.533", "Ga 1.998 2.025 14.957", "Ga 6.006 6.035 14.960", "Ga 1.998 6.034 14.957", "Ga 6.006 2.024 14.960", "As 4.000 2.024 16.382", "As -0.004 6.035 16.383", "As 4.000 6.035 16.382", "As -0.003 2.024 16.383", "Ga -0.001 0.022 17.812", "Ga 4.001 4.029 17.805", "Ga 3.998 0.022 17.812", "Ga -0.004 4.029 17.805", "As 1.998 0.022 19.245", "As 6.005 4.029 19.224", "As 6.005 0.022 19.228", "As 1.999 4.029 19.230", "Ga 1.998 2.034 20.668", "Ga 6.005 6.031 20.652", "Ga 1.999 6.025 20.667", "Ga 6.005 2.027 20.652", "As 4.010 2.033 22.082", "As -0.014 6.024 22.080", "As 4.010 6.024 22.081", "As -0.014 2.034 22.080", "Ga -0.007 0.022 23.494", "Ga 4.027 4.029 23.530", "Ga 4.003 0.022 23.497", "Ga -0.031 4.030 23.529", "As 1.996 0.021 24.899", "As 6.005 4.029 25.000", "As 6.007 0.021 24.911", "As 1.998 4.030 24.903", "Ga 1.996 2.031 26.325", "Ga 6.006 6.084 26.403", "Ga 1.997 6.029 26.329", "Ga 6.007 1.974 26.403", "As 3.964 1.969 27.768", "As 0.029 6.093 27.776", "As 3.966 6.091 27.772", "As 0.032 1.963 27.773", "Al 0.304 0.021 29.338", "Al 3.971 4.029 29.096", "Ga 3.684 0.024 29.331", "Ga 0.028 4.027 29.097", "C 1.978 0.039 30.474", "As 6.004 4.026 30.475", "As 6.007 0.022 30.421", "As 2.000 4.028 30.526", "Al 1.997 1.713 31.616", "Al 6.002 6.064 31.856", "Ga 1.994 6.350 31.629", "Ga 6.004 1.988 31.862", "As 3.933 1.991 33.176", "As 0.044 6.070 33.183", "As 3.943 6.066 33.179", "As 0.056 1.986 33.178", "Al -0.010 0.022 34.634", "Al 3.956 4.028 34.556", "Ga 4.003 0.023 34.627", "Ga 0.047 4.027 34.554", "As 1.995 0.024 36.061", "As 6.005 4.031 35.958", "As 6.004 0.021 36.055", "As 2.003 4.026 36.047", "Al 1.997 2.028 37.470", "Al 6.003 6.009 37.435", "Ga 1.997 6.030 37.467", "Ga 6.003 2.050 37.436", "As 4.006 2.036 38.886", "As -0.018 6.027 38.884", "As 4.011 6.022 38.885", "As -0.013 2.031 38.885", "Al -0.014 0.021 40.302", "Al 4.002 4.029 40.319", "Ga 4.010 0.021 40.302", "Ga -0.009 4.029 40.317", "As 1.995 0.024 41.728", "As 6.002 4.032 41.749", "As 6.008 0.019 41.743", "As 1.999 4.027 41.744", "Al 1.997 2.022 43.163", "Al 6.005 6.034 43.171", "Ga 1.997 6.037 43.163", "Ga 6.005 2.024 43.170", "As 3.997 2.026 44.597", "As -0.007 6.037 44.597", "As 4.002 6.032 44.597", "As -0.002 2.021 44.597", "Al -0.005 0.022 46.025", "Al 4.000 4.029 46.021", "Ga 4.001 0.022 46.024", "Ga -0.004 4.029 46.021", "As 1.996 0.025 47.454", "As 6.003 4.032 47.450", "As 6.007 0.019 47.453", "As 2.000 4.026 47.453", "Al 1.998 2.026 48.880", "Al 6.006 6.032 48.878", "Ga 1.998 6.033 48.878", "Ga 6.006 2.026 48.877", "As 4.000 2.029 50.308", "As -0.008 6.036 50.308", "As 4.005 6.029 50.308", "As -0.003 2.023 50.308", "Al -0.005 0.022 51.735", "Al 4.003 4.029 51.736", "Ga 4.003 0.022 51.732", "Ga -0.005 4.029 51.733", "As 1.998 0.025 53.163", "As 6.005 4.032 53.164", "As 6.007 0.019 53.164", "As 1.999 4.027 53.164", "Al 1.999 2.026 54.590", "Al 6.006 6.033 54.590", "Ga 1.999 6.033 54.590", "Ga 6.006 2.026 54.590", "As 4.002 2.027 56.017", "As -0.006 6.035 56.017", "As 4.003 6.032 56.017", "As -0.004 2.024 56.017"]}, "run_times": ["r²SCAN relaxation in our DFT code, 18 runs (160 atoms): 239 to 831 s each on 16 vCPUs (AMD EPYC).", "search of the dopant's sites with the learned potential PET-MAD (160 atoms): 194 s on 16 vCPUs (AMD EPYC).", "r²SCAN single point in our DFT code, 13 runs (160 atoms): 217 to 417 s each on 32 vCPUs (AMD EPYC).", "HSE06 single point in our DFT code, 10 runs (160 atoms): 150 to 203 s each on 32 vCPUs (AMD EPYC).", "r²SCAN single point in our DFT code, 10 runs (160 atoms): 86 to 137 s each on 16 vCPUs (AMD EPYC).", "r²SCAN relaxation in our DFT code, 4 runs (320 atoms): 195 to 424 s each on 32 vCPUs (AMD EPYC).", "r²SCAN single point in our DFT code, 4 runs (320 atoms): 318 to 915 s each on 60 vCPUs (AMD EPYC, Intel Xeon).", "r²SCAN band edges of a bulk crystal in our DFT code, 4 runs (2 to 8 atoms): 2 to 16 s each on 16 vCPUs (AMD EPYC).", "HSE06 band edges of a bulk crystal in our DFT code, 2 runs (2 to 8 atoms): 8 to 33 s each on 16 vCPUs (AMD EPYC)."]}